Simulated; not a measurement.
{"material": "amorphous As₂₅Se₅₄Te₂₁", "nominal_atomic_percent": {"As": 25.0, "Se": 54.0, "Te": 21.0}, "how_its_cells_were_made": "A learned potential (a NEP) cooled 6 melts of about 100 atoms (starting temperature 1200 K) at 0.7 K/ps, under 0.3 GPa, and another, PET-MAD, annealed them. VASP, in r²SCAN+rVV10 without spin, then relaxed each glass's atoms and volume at 0 K. The melts were cooled under a load, which was chosen to bring six trial glasses near their measured densities. So fast a quench leaves more disorder than a real glass has, and the composition may really crystallise or unmix.", "cell": "Number 1 of 6. One cell's values scatter about the glass's.", "atoms_in_the_cell": {"As": 24, "Se": 52, "Te": 20}, "structure": {"method": "A learned potential's quench, last relaxed in r²SCAN+rVV10 by our DFT code.", "cubic_cell_side_angstrom": 14.302, "positions_angstrom": {"As": [[6.01, 2.03, 3.77], [9.5, 10.03, 10.63], [8.0, 10.27, 2.8], [8.31, 6.45, 2.68], [1.83, 10.58, 0.36], [4.96, 10.02, 12.11], [9.09, 4.21, 8.88], [6.58, 4.87, 6.2], [4.68, 0.61, 9.59], [0.72, 9.08, 7.89], [13.09, 13.13, 3.29], [8.97, 6.23, 11.6], [2.18, 0.61, 5.44], [2.39, 8.8, 4.84], [2.46, 12.5, 10.36], [12.26, 6.4, 2.8], [6.78, 12.47, 0.08], [10.9, 3.75, 13.99], [11.74, 0.81, 6.87], [12.58, 0.49, 0.23], [6.24, 4.63, 13.3], [5.08, 1.43, 13.1], [14.2, 5.14, 0.45], [5.34, 8.46, 3.28]], "Se": [[7.17, 7.5, 4.58], [7.61, 8.44, 10.5], [13.3, 10.88, 4.18], [3.96, 12.13, 12.44], [14.18, 0.25, 12.71], [7.1, 10.42, 13.14], [7.45, 4.52, 10.64], [10.74, 5.49, 10.16], [6.45, 0.65, 11.26], [2.1, 1.75, 7.59], [11.36, 2.72, 5.49], [5.2, 11.63, 1.66], [13.05, 4.1, 2.29], [0.43, 1.9, 4.43], [4.01, 9.19, 0.34], [9.37, 0.91, 7.5], [10.35, 9.51, 8.45], [5.09, 5.78, 1.04], [4.31, 12.66, 8.73], [12.46, 12.53, 1.03], [9.78, 10.36, 4.45], [0.49, 7.93, 13.22], [1.24, 12.75, 6.19], [0.24, 8.96, 1.07], [11.81, 12.45, 10.43], [6.03, 3.15, 7.84], [10.83, 13.6, 4.18], [4.06, 3.4, 4.11], [4.25, 3.59, 12.36], [3.35, 7.07, 3.49], [3.57, 6.9, 13.91], [8.45, 5.94, 7.3], [2.4, 7.44, 6.86], [13.5, 7.24, 8.36], [0.87, 3.23, 13.59], [0.34, 13.14, 8.32], [12.35, 5.52, 13.26], [13.64, 6.59, 4.75], [10.26, 5.88, 4.05], [10.77, 1.52, 3.47], [7.77, 3.44, 4.65], [9.06, 5.33, 13.93], [5.58, 0.47, 5.58], [7.01, 2.57, 14.18], [1.75, 9.47, 9.96], [4.54, 9.97, 5.02], [6.24, 10.26, 9.67], [8.91, 8.44, 1.42], [10.73, 2.42, 11.97], [8.82, 12.03, 1.33], [12.54, 2.37, 8.63], [2.71, 0.6, 11.0]], "Te": [[10.3, 0.25, 13.24], [3.19, 3.46, 1.71], [13.37, 8.96, 11.32], [0.22, 3.47, 7.5], [1.86, 11.82, 2.69], [13.85, 12.11, 12.06], [1.24, 1.36, 2.07], [7.56, 11.57, 6.79], [11.59, 9.61, 2.77], [4.66, 8.67, 8.04], [4.65, 6.59, 9.98], [10.79, 8.67, 12.51], [7.49, 13.26, 4.73], [11.95, 7.73, 6.45], [8.71, 13.22, 8.86], [0.65, 3.85, 11.1], [3.61, 13.8, 1.91], [1.69, 6.35, 10.67], [3.9, 4.34, 8.43], [12.5, 11.27, 8.24]]}}, "density": {"method": "The volume that VASP's r²SCAN+rVV10 gave after the learned potential's quench.", "known_error": "It was about 4% under the measured density in 32 chalcogenide glasses and films.", "g_per_cm3": 4.8}, "thermal_conductivity": {"method": "Calculated by the harmonic theory of Allen and Feldman, in r²SCAN+rVV10 without spin, by our plane-wave PAW DFT code. That relaxed the cell's atoms again at its volume, to 0.003 eV/Å, and found its force constants by perturbation theory, at 300 eV and Γ. They were interpolated to 4×4×4 wavevectors, with the long-ranged forces of the Born charges. A mode's diffusivity sums its couplings to the others by the heat flux, and we gave that sum's delta function a Gaussian's standard deviation of 0.35 meV, which is four spacings of the lower half of the modes. The modes have Bose–Einstein statistics, and the structure is frozen at every temperature. Anharmonicity, the long free paths of sound waves, any electrons' heat and a film's interfaces are left out.", "known_error": "It usually reads low, and it failed its check on changes. For about 35 chalcogenide glasses and films at room temperature, it gave a median of about 0.75 of the measured value, and 0.6 to 1.15 for eight in ten. Most bulk selenides read about 0.7, as did Ge₂Sb₂Te₅, the best-measured film, while one laboratory's films and two Te-rich glasses mostly read high. It followed the changes among bulk Ge–Ga–Se glasses, but among like tellurides it did worse than assuming none. Other temperatures are unchecked, and many such glasses soften or crystallise below 600 K.", "at_300_k_w_per_m_k": 0.152, "along_x_y_and_z_at_300_k_w_per_m_k": [0.161, 0.139, 0.157], "by_temperature_w_per_m_k": {"100 K": 0.14, "150 K": 0.147, "200 K": 0.15, "250 K": 0.151, "300 K": 0.152, "400 K": 0.153, "500 K": 0.153, "600 K": 0.154}}, "dielectric_response": {"method": "Perturbation theory in r²SCAN+rVV10 by our DFT code, on one shifted k-point, with the ions' part from the harmonic modes at Γ. One soft mode can dominate that part in a cell.", "known_error": "These weren't checked against measurements, and defect levels in a quenched cell's gap can inflate them. In 99 chalcogenide cells the electronic constant was a median 6% above that of a method in VASP, and the static one 9%. In this cell, the program warned that the k-points may be too few for this response.", "electronic_dielectric_constant": 11.6, "static_dielectric_constant": 21.7, "mean_born_charges_e": {"As": 2.13, "Se": -1.21, "Te": 0.58}}, "run_times": ["r²SCAN+rVV10 relaxation, perturbation theory with a field and Allen–Feldman sums in our DFT code (96 atoms): 1,022 s on 16 vCPUs (AMD EPYC)."]}